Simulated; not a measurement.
{"formula": "Sr2ZnSn3", "space_group": "P6_3/mmc", "property": "plasma frequency and Fermi velocity", "method": {"name": "r²SCAN", "program": "The DFT code and BoltzTraP2 26.3.1", "known_error": "In our tests on 28 metals, its plasma frequencies missed the measured ones by 13% in the median and were mostly too high, most of all in the magnets Fe and FeSn, at 1.7 and 2.6 times the measured."}, "notes": ["BoltzTraP2 interpolated the bands from 320 irreducible k-points. The sums over the Fermi surface are at 300 K, without spin–orbit coupling. The plasma frequency is Drude's, unscreened. All electrons are taken to have one mean free path λ, which isn't calculated. Correlations that make electrons heavier are left out."], "caution": "Some of these results are doubtful; see the notes after them.", "structure": {"cell": {"a": 4.614, "c": 19.818}, "sites": [["Sr", "4e", 0, 0, 0.1352], ["Zn", "2c", "1/3", "2/3", 0.25], ["Sn", "2d", "1/3", "2/3", 0.75], ["Sn", "4f", "1/3", "2/3", 0.0303]], "relaxed_in": "r²SCAN", "starting_structure": "a calculated one, made by putting other elements into a structure from the Materials Project or the Crystallography Open Database and relaxing it with the learned potential PET-OMat"}, "values": {"plasma_frequency_eV": 1.02, "rms_fermi_velocity_1e5_m_per_s": 4.06, "resistivity_times_mean_free_path_1e-16_ohm_m2": 208, "lowest_plasma_frequency_eV": 1.01, "highest_plasma_frequency_eV": 1.05, "resistivity_times_mean_free_path_along_best_axis_1e-16_ohm_m2": 192, "resistivity_times_mean_free_path_along_worst_axis_1e-16_ohm_m2": 217}, "ground_state": {"method": "r²SCAN", "program": "dft", "energy_above_hull_meV_per_atom": 0, "magnetic_order": "none"}, "notes_on_the_results": {"notes": ["The plasma frequency is 1.01 eV in the ab plane and 1.05 along c, with a root mean square of 1.02. On their own k-mesh, these sums have 0.074 states per eV and atom at the Fermi level.", "The resistivity times λ is 217 × 10⁻¹⁶ Ω m² in the ab plane and 192 along c, with a harmonic mean of 208.", "In this method it has few carriers, whose number rests on a slight overlap of the bands, so these figures are only rough."]}, "run_times": {"this_property": ["r²SCAN single point with band energies (12 atoms, 162 k-points, bands at 28 k-points): 26 s on 4 vCPUs (AMD EPYC).", "r²SCAN single point with band energies, 6 runs (12 atoms, 162 k-points): from 13 s (bands at 72 k-points) to 25 s (bands at 320 k-points) on 16 vCPUs (AMD EPYC), summing to 2.0 min.", "BoltzTraP2, band interpolation and Boltzmann transport, 4 runs (12 atoms): from 3 s (8 bands, 28 irreducible k-points) to 6 s (8 bands, 320 irreducible k-points) on 4 vCPUs, summing to 15 s.", "Together these used 35 vCPU-minutes."]}}